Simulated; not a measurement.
{"title": "Selective deposition: Mo(NMe₂)₄ [tetrakis(dimethylamido)molybdenum] on a layer of the inhibitor AcOH [acetic acid] on amorphous Si₃N₄ with 4.3 NH₂ and 4.3 NH per nm²", "layer": {"each_molecule_binds_by": "AcOH + NH₂* → C₂H₃O₂* + NH₃", "molecules_in_the_full_cell": 5, "molecules_per_nm2": 4.3, "note": "The layer is taken as given here, whether or not it would form and last at a process's temperature."}, "notation": "A star marks what is bound to the surface, and an inhibitor's group is written as its formula in square brackets.", "series": [{"series": "Selective deposition: Mo(NMe₂)₄ [tetrakis(dimethylamido)molybdenum] on a layer of AcOH [acetic acid] on each surface", "what_changes": "the surface"}, {"series": "Selective deposition: each precursor on a layer of AcOH [acetic acid] on amorphous Si₃N₄ with 4.3 NH₂ and 4.3 NH per nm²", "what_changes": "the precursor"}, {"series": "Selective deposition: Mo(NMe₂)₄ [tetrakis(dimethylamido)molybdenum] on a layer of each inhibitor on amorphous Si₃N₄ with 4.3 NH₂ and 4.3 NH per nm²", "what_changes": "the inhibitor"}], "method": {"slab": "The slab was cut from a glass that learned NEP potentials quenched from the melt, and that r²SCAN+rVV10 relaxed to zero stress. Its lower part is held, and the cut bonds there are capped with H. The learned PET-MAD-S 1.6 annealed both the glass and the slab's top, and r²SCAN+rVV10 then chose among several forms. Learned potentials proposed the layer's packing. For this record DFT relaxed all but the 39 held atoms of the slab's 125 (Si₃₁C₁₀H₃₃N₄₁O₁₀), in a periodic cell of 10.73 by 10.87 Å at 87° (1.16 nm²) that is 30 Å high. Those atoms and that height are the full layer's.", "dft": "Plane-wave PAW DFT, with a cutoff of 540 eV (around which the plane waves fade out), the Γ point alone, Gaussian smearing of 0.01 eV and a dipole correction. Each gas is one molecule in a box, at the same cutoff. Structures were converged on r²SCAN+rVV10's own forces, to 0.05 eV/Å, or at worst 0.1, unless a doubt says otherwise, by our optimiser, in which a learned potential only chooses the next point. Each energy is then a single point with a search for lower electronic states, magnetic ones included. The values in HSE06-D3(BJ), optB88-vdW and rev-vdW-DF2 are such single points on r²SCAN+rVV10's structures, and not those methods' own minima or saddles.", "search": "The structures were proposed by the potential PET-MAD (PET-MAD-S 1.6, learned from r²SCAN without spin), with D3(BJ) added. For binding, the whole precursor was dropped on the layer from up to 32 starts, and the lowest were briefly annealed with the layer. A reaction's own start counts as bound too, unless the potential's way in to it has a hump that would hinder it. A lower start behind such a hump is noted, or listed as a reaction if it binds by over 1.8 eV. Each search's energies count from the lowest, in DFT, of a few forms of the layer alone, among them any lower one that it had itself made. These reactions were searched, unless a note says otherwise: the sort that is fastest on the clean face and up to two others, at the roomiest places that the layer leaves, and the likeliest of a few sorts of attack on the inhibitor. For each, the precursor was lowered into the layer from up to 32 starts, held with its bonds half made, and annealed. The lowest structures were climbed to saddles, or scanned along those bonds. Where the top was low, the precursor was also drawn back out by stages, to look for a higher point on its way in. DFT then converged the best path's top and its products, but didn't follow the path between them. A saddle has a negative curvature in DFT along the reacting bonds, and may have soft unstable motions besides. Where none was reached, the top is a structure that springs held, without the springs' energy, which can lie above or below the true saddle. Where the way in has a top too, the values are for the one whose free energy at 500 K is estimated to be higher, and each rate takes whichever is higher by its own method and temperature. A second learned potential also annealed some of the best structures, and its structure is used where DFT found that clearly lower. A lower pose or path, or another reaction altogether, may exist.", "states": "All of these are r²SCAN+rVV10's, unless a key names another method. An atom's number is its place in the cell, and a bonded neighbour is any atom within about 1.3 times the sum of the covalent radii, which at a saddle can be a mere contact. Energies count from the surface before the step, with any arriving gas far away. Atoms' moments are Hirshfeld's. A slab's gap and edges are those of the whole thin slab at its k-points, surface states and underside included, so they aren't the material's own. The dipole is the whole cell's, and is positive where its positive end is on top. The room above a site is the mean distance to the inhibitors' nearest heavy atom from points 1.5, 3 and 4.5 Å above it, each counted up to 6 Å. Positions are those of the precursor and the atoms that hold it, with the vacuum along +z.", "rates": "Rates are by transition-state theory, from each named method's energies on r²SCAN+rVV10's structures, with a value for each temperature. The spread is the range of the methods' logarithms. rev-vdW-DF2 and optB88-vdW are close kin, so their agreement shows little. Gases are ideal, with their translation, rigid rotation, symmetry number and spin. Calculated vibrations are r²SCAN+rVV10's harmonic ones, of the whole molecule and of the surface's light atoms that it engages. A small imaginary one counts as real, and any under 50 cm⁻¹ is raised to that. Estimated vibrations come from a rule of ours, which turns a gas's rigid motions into soft vibrations and is fitted to calculated ones, so their prefactors are only typical ones. On 919 calculated states, most of them outside that fit, it misses the free energy's thermal part by 12% on average (about 13-fold in a rate at 280 °C), and by far more with bulky ligands, so it's shifted to match a like calculated state where there is one. For a bulky precursor that is bonded or reacting on an insulator's layer, that shift instead comes from fits of ours to how tightly its structure is held, made on about 4,000 calculated states. With each face left out in turn, they miss those states' thermal part by 5% on average (about threefold in a rate at 250 °C). They're less sure in the most crowded states, and at a top that is no saddle. Every site is taken to cover 0.2 nm², to match the calculated one, to ignore its neighbours and to trap each molecule that strikes it while it's empty. Desorption follows from that by detailed balance. “At once” marks a constant over kT/h, about 10¹³ s⁻¹, where this theory fails and no spread is given. A reaction's rate is how fast an unreacted site is converted for good, if that were its only reaction. A product can fall back until its by-product leaves, or until a further step uses it up, which is assumed to take a second. Only the time that a site spends unreacted is counted, so a rate can exceed that step's. The rate includes the wait for a molecule, so it can't exceed the collisions, and methods that all reach that limit may still differ on the barrier. Tunnelling, other conformers and a weakly bound molecule's free gliding are left out, so the spread isn't the whole error. These are single steps on an ideal face, and not rates of growth."}, "known_errors": ["This method's transition states missed our check against measurements: r²SCAN+rVV10 put 18 of 19, mostly of small molecules on silicon and metals, lower against the gas than experiments do, and was off by 0.38 eV on average (76% of their mean size, or 3.7 decades in a rate at 250 °C), and rev-vdW-DF2 by 0.30 eV (59%). A second check judged r²SCAN+rVV10's mean errors by pass marks that we fixed beforehand. Its measurements are mostly of small molecules, and its desorptions mostly of weakly bound ones, near 200 K. The 55 free-energy barriers to desorption from metals were 22% off, mostly too high, which passes, but is no better than guessing one value for all (rev-vdW-DF2 was 30% off, mostly too low, and misses). Without Au and Ag r²SCAN+rVV10's error is 32%, which would miss. The 31 on bare oxides and graphite were 18% off, which passes (rev-vdW-DF2 was 29% off, and misses). The 20 prefactors of desorption were 1.5 decades off, mostly too high, which only just passes, but is no better than guessing one value for all. The 16 free-energy barriers to a first reaction on metals were 26% off, mostly too low, which misses (rev-vdW-DF2 was 26% off, mostly too low, and misses). The 14 free-energy barriers to a layer's decomposition on metals were 51% off, mostly too high, which misses, and is no better than guessing one value for all (rev-vdW-DF2 was 50% off, and misses). The worst was four times too high, in a perfect layer that left its fragments no free site, and 3 more layers gave no value. The 10 chances that a precursor reacts at a collision were 4.2 decades off, too high in 8, which misses, and is no better than guessing one value for all (rev-vdW-DF2 was 4.0 decades off, too high in 8, and misses). About half of those references are our estimates from the dose that saturates a face, whereas the calculation is for its best site. The 12 chances that H₂ or CH₄ reacts at a collision with a metal were 1.6 decades off, too high in 12, which passes (rev-vdW-DF2 was 1.0 decades off, too high in 10, and passes). The 43 full layers' densities were 27% off, which misses. On metals the outcome was right for 42 of 43 molecules that react on heating, and 18 of 27 that leave whole, which misses. Another 5 of its slowest cases hadn't ended. No rate was checked for a precursor of Mo, Ru or Hf, on a native oxide, or for any precursor on a layer.", "The layer is one packing in a small periodic cell, on an ideal slab, and a missing molecule repeats in every cell. A real layer has a range of gaps, and boundaries and dirt, and can spread aside to make room. A co-reactant can also change it, as by hydrolysing a silane's remaining ligands. So these numbers don't say whether a real film grows. No barrier in a layer has been checked against a measurement.", "Forty cases on layers were searched again, from another seed and with twice the effort. In r²SCAN+rVV10, 76 bound states moved by 0.06 eV on average (5% of the binding), and three were lower by 0.2 to 0.9 eV. 126 reactions' tops moved by 0.15 eV (13% of their mean distance from the gas's level): 12 were lower by 0.2 to 1.3 eV, and 14 higher by 0.2 to 1.0. So the fastest rate at 250 °C moved over a hundredfold on 17 of 75 faces. Both searches share their potentials and their rules for sites, and can miss the same path.", "Outside the rates, energies are electronic ones, extrapolated to no smearing, with no zero-point, thermal or entropy terms and no spin–orbit coupling. They hold for this slab and coverage, and the slab's size wasn't varied for this case.", "These are calculated steps on ideal slabs, and no forecast of whether or where a film grows, even where the methods agree. A rule that we built on such steps called 22 of 50 published cases of selective deposition rightly (44%), where always saying “no selectivity” gets 25.", "The Si₃N₄ slab isn't in its lowest form. The values here count from the slab as it was prepared, unless they say otherwise."], "doubts": ["This is one patch of 1.2 nm² of one glass, whose sites differ from each other and from other patches'. Its top has tetrahedra that share an edge, which may be unusually reactive."], "on_the_full_layer": {"doubts": ["Some of these results are doubtful; see the notes after them."], "the_layer_alone": {"room_above_the_roomiest_site_Å": 3.1, "gap_eV": {"r²SCAN+rVV10": 3.98, "HSE06-D3(BJ)": 4.91}, "band_edges_from_the_vacuum_eV": {"r²SCAN+rVV10": {"highest_filled": -5.24, "lowest_empty": -1.26}, "HSE06-D3(BJ)": {"highest_filled": -5.87, "lowest_empty": -0.96}}, "dipole_e_Å": 0.0}, "binding": {"value": {"quantity": "adsorption energy of the whole precursor, which is negative where it binds", "eV": {"r²SCAN+rVV10": -0.7, "HSE06-D3(BJ)": -0.74, "optB88-vdW": -0.94, "rev-vdW-DF2": -0.6}, "agreement": "The slab's 4 methods with dispersion agree on the sign, and span 0.34 eV, or 49% of r²SCAN+rVV10's value."}, "held_by": "no bond or hydrogen bond, going by distances", "shortest_distances_Å": {"its H to an inhibitor's O": 2.46}, "height_of_its_Mo_above_the_undisturbed_layer's_highest_heavy_atom_Å": 2.4, "bader_charge_of_the_bound_molecule_e": 0.02}, "reactions": [{"sort": "exchange of its NMe₂ with the face's N–H", "equation": "N–H* + Mo(NMe₂)₄ → N–Mo(NMe₂)₃* + HNMe₂"}, {"sort": "an attack at the O that anchors the inhibitor, with a ligand going to the face's Si", "equation": "[C₂H₃O₂]* + Mo(NMe₂)₄ → NMe₂* + [C₂H₃O₂]Mo(NMe₂)₃"}], "not_searched": ["The clean face's reaction Mo(NMe₂)₄ → MoC₈H₂₄N₄*, with new covalent bonds, with further changes of bonds wasn't searched here."], "rates": {"celsius": [150, 250, 350], "gas_pressure_Pa": 10, "log10_collisions_with_a_site_per_second": [4.2, 4.1, 4.1], "the_whole_molecule": {"vibrations": "estimated", "entropy_of_adsorption_J_per_mol_K_at_250_C_and_1_bar": -205, "desorption": {"log10_prefactor_per_second_at_250_C": 18.6, "arrhenius_activation_energy_eV_at_250_C": {"r²SCAN+rVV10": 0.58, "optB88-vdW": 0.83, "HSE06-D3(BJ)": 0.63}, "log10_rate_constant_per_second": {"r²SCAN+rVV10": [11.7, 13.0, "at once"], "rev-vdW-DF2": [12.8, "at once", "at once"], "optB88-vdW": [8.8, 10.7, 11.9], "HSE06-D3(BJ)": [11.2, 12.6, "at once"], "spread": [4.0, null, null]}}, "log10_share_of_sites_taken_if_it_did_not_react": {"r²SCAN+rVV10": [-7.5, -8.9, -9.8], "rev-vdW-DF2": [-8.6, -9.8, -10.6], "optB88-vdW": [-4.6, -6.5, -7.8], "HSE06-D3(BJ)": [-7.0, -8.5, -9.5], "spread": [4.0, 3.3, 2.8]}}, "reactions": [{"equation": "N–H* + Mo(NMe₂)₄ → N–Mo(NMe₂)₃* + HNMe₂"}, {"equation": "[C₂H₃O₂]* + Mo(NMe₂)₄ → NMe₂* + [C₂H₃O₂]Mo(NMe₂)₃, where the inhibitor's group is in square brackets", "vibrations": "estimated", "over_its_transition_state_from_the_bound_molecule": {"log10_prefactor_per_second_at_250_C": 7.9, "log10_rate_constant_per_second": {"r²SCAN+rVV10": [-21.0, -15.4, -11.7], "rev-vdW-DF2": [-20.7, -15.2, -11.5], "optB88-vdW": [-21.6, -16.0, -12.2], "HSE06-D3(BJ)": [-31.2, -23.7, -18.6], "spread": [10.5, 8.5, 7.1]}}, "log10_rate_per_site_per_second_if_it_were_the_only_reaction": {"r²SCAN+rVV10": [-28.4, -24.3, -21.5], "rev-vdW-DF2": [-29.3, -25.0, -22.1], "optB88-vdW": [-26.2, -22.5, -20.0], "HSE06-D3(BJ)": [-38.2, -32.2, -28.1], "spread": [12.0, 9.7, 8.1]}}]}, "notes_on_the_results": {"doubts": ["D3's coefficients for Mo switch near these structures, by a step of about 0.13 eV for each such atom, so HSE06-D3(BJ)'s values are less sure."]}}, "on_the_layer_with_one_molecule_missing": {"doubts": ["Some of these results are doubtful; see the notes after them."], "the_layer_alone": {"room_above_the_roomiest_site_Å": 3.6, "gap_eV": {"r²SCAN+rVV10": 4.02, "HSE06-D3(BJ)": 4.93}, "band_edges_from_the_vacuum_eV": {"r²SCAN+rVV10": {"highest_filled": -5.16, "lowest_empty": -1.15}, "HSE06-D3(BJ)": {"highest_filled": -5.79, "lowest_empty": -0.87}}, "dipole_e_Å": 0.08}, "binding": {"value": {"quantity": "adsorption energy of the whole precursor, which is negative where it binds", "eV": {"r²SCAN+rVV10": -0.81, "HSE06-D3(BJ)": -0.85, "optB88-vdW": -1.03, "rev-vdW-DF2": -0.67}, "agreement": "The slab's 4 methods with dispersion agree on the sign, and span 0.36 eV, or 44% of r²SCAN+rVV10's value."}, "held_by": "no bond or hydrogen bond, going by distances", "shortest_distances_Å": {"its N to an inhibitor's H": 2.49}, "height_of_its_Mo_above_the_undisturbed_layer's_highest_heavy_atom_Å": 1.9, "bader_charge_of_the_bound_molecule_e": 0.04}, "reactions": [{"sort": "exchange of its NMe₂ with the face's N–H", "equation": "N–H* + Mo(NMe₂)₄ → N–Mo(NMe₂)₃* + HNMe₂", "outcome": "DFT converged a saddle, which in the learned potential leads from the whole precursor to the products. On the way in between the inhibitors, the potential found no hump that lay above both its own top of the reaction and a level 1.1 eV under the gas.", "doubts": ["Some of these results are doubtful; see the notes after them."], "values": [{"quantity": "energy of the saddle, from the layer and the gas apart", "eV": {"r²SCAN+rVV10": 0.83, "HSE06-D3(BJ)": 1.1, "optB88-vdW": 0.65, "rev-vdW-DF2": 1.08}, "agreement": "The slab's 4 methods with dispersion agree on the sign, and span 0.45 eV, or 54% of r²SCAN+rVV10's value."}, {"quantity": "barrier, from the bound precursor to the saddle", "eV": {"r²SCAN+rVV10": 1.63, "HSE06-D3(BJ)": 1.95, "optB88-vdW": 1.68, "rev-vdW-DF2": 1.76}, "agreement": "The slab's 4 methods with dispersion span 0.32 eV, or 20% of r²SCAN+rVV10's value."}, {"quantity": "that top less the same reaction's on the clean face, each from its own reactants apart, in its own cell and at its own best site, which needn't be the same one", "eV": {"r²SCAN+rVV10": 0.95, "HSE06-D3(BJ)": 1.3, "optB88-vdW": 0.93, "rev-vdW-DF2": 1.05}, "agreement": "The slab's 4 methods with dispersion agree on the sign, and span 0.37 eV, or 39% of r²SCAN+rVV10's value."}, {"quantity": "reaction energy with all the products on the surface, from the layer and the gas apart", "eV": {"r²SCAN+rVV10": -0.4, "HSE06-D3(BJ)": 0.03, "optB88-vdW": -0.35, "rev-vdW-DF2": 0.13}, "agreement": "The slab's 4 methods with dispersion disagree on the sign, and span 0.53 eV, or 132% of r²SCAN+rVV10's value."}, {"quantity": "reaction energy with its last product in the gas, from the layer and the gas apart", "eV": {"r²SCAN+rVV10": -0.13, "HSE06-D3(BJ)": -0.04, "optB88-vdW": -0.3, "rev-vdW-DF2": 0.02}, "agreement": "The slab's 4 methods with dispersion lie on both sides of zero, and span 0.32 eV, or 246% of r²SCAN+rVV10's value."}], "notes": ["HSE06-D3(BJ)'s values are less sure, since the program warned of the reaction's top and the products on the surface (dispersion reference change).", "optB88-vdW's values are less sure, since the program warned of the products on the surface (changed spin).", "In optB88-vdW the atoms' moments differ much from r²SCAN+rVV10's in the products on the surface.", "rev-vdW-DF2's values are less sure, since the program warned of the products on the surface (changed spin).", "In rev-vdW-DF2 the atoms' moments differ much from r²SCAN+rVV10's in the products on the surface."], "states": [{"state": "the reaction's top", "energy_eV": 0.83, "lengths_Å": {"H90–N133": 1.37, "Mo122–N72": 2.77, "N72–H90": 1.28, "Mo122–N133": 2.12}, "height_of_its_Mo_above_the_undisturbed_layer's_highest_heavy_atom_Å": 0.0, "bonded_neighbours_Å": {"N72": "H90 1.28, Si69 1.74, Si59 1.75", "H90": "N72 1.28", "Mo122": "N142 1.94, N151 1.95, N124 1.99, N133 2.12, O111 2.28", "N133": "C134 1.46, C132 1.46, Mo122 2.12"}, "bader_charges_e": {"N72": -2.14, "H90": 0.49, "Mo122": 1.98, "N133": -1.17}, "gap_eV": {"r²SCAN+rVV10": 1.2, "HSE06-D3(BJ)": 2.32}, "dipole_e_Å": -0.03}, {"state": "the products on the surface", "energy_eV": -0.4, "lengths_Å": {"H90–N133": 1.02, "Mo122–N72": 2.25, "N72–H90": 2.59, "Mo122–N133": 2.37}, "height_of_its_Mo_above_the_undisturbed_layer's_highest_heavy_atom_Å": -0.5, "bonded_neighbours_Å": {"N72": "Si69 1.72, Si59 1.74, Mo122 2.25", "H90": "N133 1.02", "Mo122": "N124 1.98, N151 1.98, N142 2.02, N72 2.25, N133 2.37, O111 2.13", "N133": "H90 1.02, C132 1.47, C134 1.47, Mo122 2.37"}, "bader_charges_e": {"N72": -2.2, "H90": 0.39, "Mo122": 2.08, "N133": -1.07}, "moments_muB": {"cell": 2.0, "Mo122": 1.49, "N151": 0.11}, "gap_eV": {"r²SCAN+rVV10": 0.77, "HSE06-D3(BJ)": 1.75}, "dipole_e_Å": -0.03}, {"state": "the surface without what leaves", "energy_eV": -0.13, "lengths_Å": {"Mo122–N72": 2.02}, "height_of_its_Mo_above_the_undisturbed_layer's_highest_heavy_atom_Å": -0.8, "bonded_neighbours_Å": {"N72": "Si69 1.73, Si59 1.74, Mo122 2.02", "Mo122": "N124 1.95, N151 1.96, N142 2.02, N72 2.02, O111 2.12"}, "bader_charges_e": {"N72": -2.13, "Mo122": 2.03}, "gap_eV": {"r²SCAN+rVV10": 1.23, "HSE06-D3(BJ)": 2.33}, "dipole_e_Å": -0.05}], "positions_Å": {"the reaction's top": "Si59 -0.08 8.57 12.48; Si69 2.09 9.37 12.90; N72 0.80 8.87 13.96; H90 0.10 9.68 14.67; O111 1.87 10.86 16.33; Mo122 0.83 8.88 16.73; C123 3.79 8.72 15.89; N124 2.71 8.22 16.70; C125 3.16 7.41 17.80; H126 3.43 9.44 15.17; H127 4.30 7.91 15.35; H128 4.55 9.23 16.51; H129 3.92 7.93 18.41; H130 3.60 6.46 17.46; H131 2.33 7.15 18.46; C132 -0.98 11.39 16.19; N133 -0.65 10.03 15.75; C134 -1.90 9.28 15.71; H135 -1.49 11.93 15.39; H136 -0.11 11.96 16.48; H137 -1.66 11.34 17.05; H138 -2.70 9.84 15.22; H139 -1.76 8.35 15.17; H140 -2.26 9.05 16.72; C141 -0.76 9.33 19.29; N142 0.45 9.55 18.51; C143 1.26 10.57 19.17; H144 -0.55 8.90 20.29; H145 -1.28 10.28 19.46; H146 -1.45 8.66 18.77; H147 2.23 10.65 18.68; H148 1.42 10.30 20.22; H149 0.77 11.55 19.15; C150 -0.51 6.35 15.83; N151 -0.08 7.17 16.95; C152 -0.33 6.45 18.19; H153 -0.23 5.30 15.98; H154 -0.06 6.71 14.90; H155 -1.60 6.38 15.70; H156 0.15 5.47 18.15; H157 -1.41 6.28 18.35; H158 0.06 6.99 19.05"}, "notes_on_the_results": {"doubts": ["The single point of the products on the surface lies 0.14 eV below the run that made its structure, so the two are probably in different electronic states.", "The program warned of the electronic state or energy of the products on the surface (changed spin)."]}}, {"sort": "an attack at the O that anchors the inhibitor, with a ligand going to the face's Si", "equation": "[C₂H₃O₂]* + Mo(NMe₂)₄ → NMe₂* + [C₂H₃O₂]Mo(NMe₂)₃", "outcome": "DFT converged a saddle. On the way in between the inhibitors, the potential found no hump that lay above both its own top of the reaction and a level 1.1 eV under the gas.", "doubts": ["Some of these results are doubtful; see the notes after them."], "values": [{"quantity": "energy of the saddle, from the layer and the gas apart", "eV": {"r²SCAN+rVV10": 1.4, "HSE06-D3(BJ)": 1.74, "optB88-vdW": 1.23, "rev-vdW-DF2": 1.67}, "agreement": "The slab's 4 methods with dispersion agree on the sign, and span 0.51 eV, or 36% of r²SCAN+rVV10's value."}, {"quantity": "barrier, from the bound precursor to the saddle", "eV": {"r²SCAN+rVV10": 2.21, "HSE06-D3(BJ)": 2.6, "optB88-vdW": 2.26, "rev-vdW-DF2": 2.34}, "agreement": "The slab's 4 methods with dispersion span 0.39 eV, or 18% of r²SCAN+rVV10's value."}, {"quantity": "reaction energy with all the products on the surface, from the layer and the gas apart", "eV": {"r²SCAN+rVV10": -1.25, "HSE06-D3(BJ)": -1.2, "optB88-vdW": -1.43, "rev-vdW-DF2": -1.1}, "agreement": "The slab's 4 methods with dispersion agree on the sign, and span 0.33 eV, or 26% of r²SCAN+rVV10's value."}, {"quantity": "reaction energy with its last product in the gas, from the layer and the gas apart", "eV": {"r²SCAN+rVV10": -0.42, "HSE06-D3(BJ)": -0.34, "optB88-vdW": -0.41, "rev-vdW-DF2": -0.41}, "agreement": "The slab's 4 methods with dispersion agree on the sign, and span 0.08 eV, or 19% of r²SCAN+rVV10's value."}], "notes": ["HSE06-D3(BJ)'s values are less sure, since the program warned of the reaction's top, the products on the surface and the molecule that leaves (dispersion reference change)."], "states": [{"state": "the reaction's top", "energy_eV": 1.4, "lengths_Å": {"Mo122–O110": 3.62, "N124–Si71": 2.76, "Mo122–N124": 2.08, "O110–Si71": 1.69}, "height_of_its_Mo_above_the_undisturbed_layer's_highest_heavy_atom_Å": 0.3, "bonded_neighbours_Å": {"Si71": "O110 1.69, N70 1.78, N66 1.79, N58 1.85", "O110": "C109 1.32, Si71 1.69", "Mo122": "N133 1.93, N142 1.94, N151 2.07, N124 2.08, O111 2.18", "N124": "C125 1.45, C123 1.46, Mo122 2.08"}, "bader_charges_e": {"Si71": 3.17, "O110": -1.45, "Mo122": 1.97, "N124": -1.16}, "gap_eV": {"r²SCAN+rVV10": 1.14, "HSE06-D3(BJ)": 2.28}, "dipole_e_Å": 0.01}, {"state": "the products on the surface", "energy_eV": -1.25, "lengths_Å": {"Mo122–O110": 2.3, "N124–Si71": 1.71, "Mo122–N124": 4.95, "O110–Si71": 5.52}, "height_of_its_Mo_above_the_undisturbed_layer's_highest_heavy_atom_Å": 2.2, "bonded_neighbours_Å": {"Si71": "N124 1.71, N66 1.75, N58 1.80, N70 1.80", "O110": "C109 1.26, Mo122 2.30", "Mo122": "N133 1.92, N151 1.94, N142 1.94, O111 2.09, O110 2.30, C109 2.58", "N124": "C125 1.45, C123 1.46, Si71 1.71"}, "bader_charges_e": {"Si71": 3.17, "O110": -1.25, "Mo122": 1.94, "N124": -1.53}, "gap_eV": {"r²SCAN+rVV10": 1.5, "HSE06-D3(BJ)": 2.83}, "dipole_e_Å": 0.31}, {"state": "the surface without what leaves", "energy_eV": -0.42, "lengths_Å": {"N124–Si71": 1.72}, "bonded_neighbours_Å": {"Si71": "N124 1.72, N66 1.75, N70 1.80, N58 1.80", "N124": "C125 1.46, C123 1.46, Si71 1.72"}, "bader_charges_e": {"Si71": 3.17, "N124": -1.52}, "gap_eV": {"r²SCAN+rVV10": 3.95, "HSE06-D3(BJ)": 4.86}, "dipole_e_Å": 0.18}], "notes_on_the_results": {"doubts": ["Its saddle wasn't followed down to the reactants and the products."]}}], "not_searched": ["The clean face's reaction Mo(NMe₂)₄ → MoC₈H₂₄N₄*, with new covalent bonds, with further changes of bonds wasn't searched here."], "rates": {"celsius": [150, 250, 350], "gas_pressure_Pa": 10, "log10_collisions_with_a_site_per_second": [4.2, 4.1, 4.1], "the_whole_molecule": {"vibrations": "estimated", "entropy_of_adsorption_J_per_mol_K_at_250_C_and_1_bar": -205, "desorption": {"log10_prefactor_per_second_at_250_C": 18.6, "arrhenius_activation_energy_eV_at_250_C": {"r²SCAN+rVV10": 0.7, "optB88-vdW": 0.91, "HSE06-D3(BJ)": 0.74}, "log10_rate_constant_per_second": {"r²SCAN+rVV10": [10.3, 11.9, 13.0], "rev-vdW-DF2": [11.9, "at once", "at once"], "optB88-vdW": [7.7, 9.8, 11.2], "HSE06-D3(BJ)": [9.8, 11.5, 12.6], "spread": [4.2, null, null]}}, "log10_share_of_sites_taken_if_it_did_not_react": {"r²SCAN+rVV10": [-6.1, -7.8, -8.9], "rev-vdW-DF2": [-7.7, -9.1, -10.0], "optB88-vdW": [-3.5, -5.7, -7.1], "HSE06-D3(BJ)": [-5.6, -7.4, -8.5], "spread": [4.2, 3.4, 2.9]}}, "reactions": [{"equation": "N–H* + Mo(NMe₂)₄ → N–Mo(NMe₂)₃* + HNMe₂", "vibrations": "calculated and estimated", "over_its_transition_state_from_the_bound_molecule": {"log10_prefactor_per_second_at_250_C": 9.8, "arrhenius_activation_energy_eV_at_250_C": {"r²SCAN+rVV10": 1.58, "rev-vdW-DF2": 1.71, "optB88-vdW": 1.63, "HSE06-D3(BJ)": 1.9}, "log10_rate_constant_per_second": {"r²SCAN+rVV10": [-9.1, -5.5, -3.0], "rev-vdW-DF2": [-10.5, -6.6, -4.0], "optB88-vdW": [-9.6, -5.9, -3.4], "HSE06-D3(BJ)": [-12.9, -8.5, -5.6], "spread": [3.8, 3.0, 2.6]}}, "log10_reverse_rate_constant_per_second": {"r²SCAN+rVV10": [0.7, 3.3, 5.0], "rev-vdW-DF2": [4.0, 5.9, 7.3], "optB88-vdW": [3.3, 5.4, 6.8], "HSE06-D3(BJ)": [2.6, 4.8, 6.3], "spread": [3.3, 2.6, 2.3]}, "desorption_of_its_by_product": "at once", "log10_chance_that_a_colliding_molecule_reacts_before_it_leaves": {"r²SCAN+rVV10": [-19.4, -17.4, -16.0], "rev-vdW-DF2": [-22.4, -19.9, -18.1], "optB88-vdW": [-17.4, -15.7, -14.6], "HSE06-D3(BJ)": [-22.7, -20.1, -18.2], "spread": [5.3, 4.4, 3.6]}, "log10_rate_per_site_per_second_if_it_were_the_only_reaction": {"r²SCAN+rVV10": [-15.2, -13.3, -11.9], "rev-vdW-DF2": [-18.2, -15.7, -14.0], "optB88-vdW": [-13.2, -11.6, -10.5], "HSE06-D3(BJ)": [-18.5, -15.9, -14.1], "spread": [5.3, 4.3, 3.6]}}, {"equation": "[C₂H₃O₂]* + Mo(NMe₂)₄ → NMe₂* + [C₂H₃O₂]Mo(NMe₂)₃, where the inhibitor's group is in square brackets", "vibrations": "estimated", "over_its_transition_state_from_the_bound_molecule": {"log10_prefactor_per_second_at_250_C": 9.8, "log10_rate_constant_per_second": {"r²SCAN+rVV10": [-16.8, -11.7, -8.3], "rev-vdW-DF2": [-18.4, -13.0, -9.3], "optB88-vdW": [-17.4, -12.2, -8.7], "HSE06-D3(BJ)": [-21.4, -15.4, -11.4], "spread": [4.6, 3.7, 3.1]}}, "log10_rate_per_site_per_second_if_it_were_the_only_reaction": {"r²SCAN+rVV10": [-23.0, -19.5, -17.2], "rev-vdW-DF2": [-26.1, -22.1, -19.3], "optB88-vdW": [-20.9, -17.9, -15.8], "HSE06-D3(BJ)": [-27.0, -22.8, -19.9], "spread": [6.1, 4.9, 4.1]}}]}, "notes_on_the_results": {"doubts": ["D3's coefficients for Mo switch near these structures, by a step of about 0.13 eV for each such atom, so HSE06-D3(BJ)'s values are less sure."]}}, "run_times": ["annealing of the layer with the learned potential PET-MAD and D3(BJ), 2 runs (121 to 125 atoms): 413 to 1,062 s each on 16 vCPUs (AMD EPYC).", "search for the precursor's poses on the layer with the learned potential PET-MAD and D3(BJ), 2 runs (158 to 162 atoms): 1,219 to 1,232 s each on 16 vCPUs (AMD EPYC).", "search for the precursor's reaction in the layer with the learned potential PET-MAD and D3(BJ), 4 runs (158 to 162 atoms): 2,026 to 4,384 s each on 16 vCPUs (AMD EPYC, Intel Xeon).", "r²SCAN+rVV10 relaxation of a molecule in the DFT code, with the learned potential PET-MAD choosing the steps, 5 runs (35 to 37 atoms): 99 to 1,312 s each on 16 vCPUs (AMD EPYC, Intel Xeon).", "r²SCAN+rVV10 single point of a molecule in the DFT code, with a search for lower electronic states, 3 runs (35 to 37 atoms): 107 to 310 s each on 16 vCPUs (AMD EPYC, Intel Xeon).", "r²SCAN+rVV10 relaxation, with the learned potential PET-MAD choosing the steps, 24 runs (121 to 162 atoms): 20 to 514 s each on 16 vCPUs (AMD EPYC, Intel Xeon).", "anneals by molecular dynamics, and relaxations with a learned potential, and not DFT, 6 runs (158 to 162 atoms): 115 to 184 s each on one shared H100.", "r²SCAN+rVV10 single point, with a search for lower electronic states, 19 runs (121 to 162 atoms): 42 to 943 s each on 16 vCPUs (AMD EPYC, Intel Xeon).", "r²SCAN+rVV10 search for a saddle in the DFT code, with the learned potential PET-MAD choosing the steps, 7 runs (158 to 162 atoms): 255 to 2,475 s each on 16 vCPUs (AMD EPYC, Intel Xeon).", "r²SCAN+rVV10 relaxation of a molecule in the DFT code, with the learned potential PET-MAD choosing the steps (10 atoms): 20 s on 8 vCPUs (AMD EPYC).", "r²SCAN+rVV10 single point of a molecule in the DFT code, with a search for lower electronic states (10 atoms): 21 s on 8 vCPUs (AMD EPYC).", "rev-vdW-DF2 single point, with a search for lower electronic states, 3 runs (121 to 127 atoms): 44 to 65 s each on 16 vCPUs (AMD EPYC).", "optB88-vdW single point, with a search for lower electronic states, 3 runs (121 to 127 atoms): 34 to 49 s each on 16 vCPUs (AMD EPYC, Intel Xeon).", "HSE06-D3(BJ) single point, with a search for lower electronic states (125 atoms): 14 s on one H200.", "rev-vdW-DF2 single point of a molecule in the DFT code, with a search for lower electronic states, 3 runs (35 to 37 atoms): 51 to 82 s each on 16 vCPUs (AMD EPYC, Intel Xeon).", "optB88-vdW single point of a molecule in the DFT code, with a search for lower electronic states, 3 runs (35 to 37 atoms): 75 to 128 s each on 16 vCPUs (AMD EPYC, Intel Xeon).", "HSE06-D3(BJ) single point of a molecule in the DFT code, with a search for lower electronic states (37 atoms): 13 s on one H200.", "rev-vdW-DF2 single point of a molecule in the DFT code, with a search for lower electronic states (10 atoms): 14 s on 8 vCPUs (AMD EPYC).", "optB88-vdW single point of a molecule in the DFT code, with a search for lower electronic states (10 atoms): 15 s on 8 vCPUs (AMD EPYC).", "HSE06-D3(BJ) single point of a molecule in the DFT code, with a search for lower electronic states (10 atoms): 18 s on 8 vCPUs (AMD EPYC).", "HSE06-D3(BJ) single point of a molecule in the DFT code, with a search for lower electronic states, 2 runs (35 atoms): 106 to 160 s each on 16 vCPUs (AMD EPYC).", "rev-vdW-DF2 single points on 7 structures in the DFT code, with a search for lower electronic states, 2 runs (158 to 162 atoms): 797 to 1,018 s each on 16 vCPUs (AMD EPYC, Intel Xeon).", "optB88-vdW single points on 7 structures in the DFT code, with a search for lower electronic states, 2 runs (158 to 162 atoms): 881 to 1,568 s each on 16 vCPUs (AMD EPYC, Intel Xeon).", "HSE06-D3(BJ) single points on 7 structures in the DFT code, with a search for lower electronic states, 2 runs (158 to 162 atoms): 3,109 to 5,819 s each on 16 vCPUs (AMD EPYC).", "HSE06-D3(BJ) single point, with a search for lower electronic states (121 atoms): 15 s on one H100.", "r²SCAN+rVV10 force constants by finite differences in the DFT code, 5 runs (37 to 158 atoms): 191 to 2,406 s each on 16 vCPUs (AMD EPYC, Intel Xeon).", "HSE06-D3(BJ) single point, with a search for lower electronic states (127 atoms): 233 s on 16 vCPUs (Intel Xeon).", "ωB97M-V single point, with a search for lower electronic states (127 atoms): 955 s on 16 vCPUs (Intel Xeon)."]}